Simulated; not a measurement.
{"formula": "BiInS", "space_group": "C2/m", "property": "relaxed structure and formation energy", "method": {"name": "r²SCAN+rVV10", "program": "our DFT code", "known_error": "On layered crystals in our tests, it missed measured formation enthalpies by 0.08 eV per atom and volumes by 1.9% on average. Its competing phases and elements may have used one too. Put on one zero, their energies agreed within 0.13 meV per atom in nine of ten, but about one magnetic run in fifty ended in another state."}, "notes": ["A learned potential took the relaxation's first steps, and DFT finished it. No distortion of lower symmetry was looked for, except any that an order of spins or orbitals brings, so the crystal may be unstable against one.", "The values with spin–orbit coupling rest on a further run, with no atom moved. All the others leave it out. In our tests on six compounds, our DFT code and VASP differed by 0.01 eV per atom on average in the coupling's effect on the formation energy.", "The hull is built from a list of measured and predicted phases of these elements, in the same method. Most of those were relaxed by a learned potential and then loosely by DFT, which in a few left the potential's cell as it was.", "Without spin–orbit coupling, which lowers free atoms of Tl, Pb, Bi and Po, the cohesive energy is too high.", "The formation energy is relative to rhombohedral Bi, fcc In and orthorhombic S₈.", "Its two gaps alone don't show whether spin–orbit coupling has inverted the bands.", "Without spin–orbit coupling, the gap in r²SCAN+rVV10 of a compound of Pb, Bi or Po can be far wider than the real one, as it is in PbTe and Bi₂Te₃.", "With spin–orbit coupling a gap in r²SCAN+rVV10 is usually too narrow, unless the bands are inverted, so it needn't be nearer the real one than the gap without."], "values": {"formation_energy_eV_per_atom": -0.428, "energy_above_hull_meV_per_atom": 50, "cohesive_energy_eV_per_atom": 3.18, "band_gap_eV": 0.74, "gap_is_direct": true, "least_direct_gap_eV": 0.74, "density_g_per_cm3": 6.59, "volume_Å3_per_atom": 29.9, "magnetic_order": "none", "formation_energy_with_spin_orbit_eV_per_atom": -0.41, "band_gap_with_spin_orbit_eV": 0.28, "least_direct_gap_with_spin_orbit_eV": 0.28, "dimensions_of_bonding": 2, "is_polar": false, "nearest_neighbours_Å": {"In–S": 2.57, "Bi–In": 2.85}, "neighbours": {"Bi": "1 In at 2.85 Å and 2 Bi at 3.02 Å", "In": "3 S (2 at 2.57 and 1 at 2.59 Å) and 1 Bi at 2.85 Å [InS₃Bi, with angles of 93, 105, 114 and 122°]", "S": "3 In (2 at 2.57 and 1 at 2.59 Å)"}, "shortest_distances_of_other_pairs_Å": {"In–In": 3.56}, "lowest_mixture_of_other_formulas": [{"formula": "InS", "space_group": "Pnnm", "share_of_atoms": 0.667, "formation_energy_eV_per_atom": -0.706, "structure_is_from": "the Materials Project"}, {"formula": "Bi", "share_of_atoms": 0.333}], "energy_above_that_mixture_meV_per_atom": 43}, "structure": {"cell": {"a": 12.484, "b": 4.084, "c": 7.803, "beta": 115.59}, "sites": [["Bi", "4i", 0.1512, 0, 0.4435], ["In", "4i", 0.1706, 0, 0.0924], ["S", "4i", 0.3873, 0, 0.1292]], "relaxed_in": "r²SCAN+rVV10", "before_relaxation": {"source": "a calculated one from the Alexandria database", "space_group": "C2/m", "cell": {"a": 12.968, "b": 4.134, "c": 8.208, "beta": 116.31}, "sites": [["Bi", "4i", 0.1535, 0, 0.4323], ["In", "4i", 0.1798, 0, 0.0994], ["S", "4i", 0.385, 0, 0.1154]]}}, "notes_on_the_results": {"notes": ["Through its 3 S, In shares edges with 2 In, and corners with 2 In (In–S–In 105°). That count leaves out Bi.", "The strongest bonds, judged by their lengths, form layers, and the shortest contact between those is Bi–S at 3.75 Å.", "The crystal lies 50 meV per atom above another structure of this formula, one built by analogy with a form of BiInTe, in space group Pnma. That structure has a formation energy of −0.477 eV per atom and 28.8 Å³ per atom, and is listed with 12 atoms in its primitive cell. On its own mesh of k-points, that structure's gap is 0.9 eV in r²SCAN+rVV10 (a full calculation, which looks between those k-points, may find it up to 1 eV narrower, or closed).", "No moments survive from a start with parallel spins.", "The band gap is direct, at a point near k = (0.59, 0, 0.11). Here k is in the reciprocal axes of the conventional cell."]}, "run_times": {"relaxation_and_ground_state": ["The learned potential PET-MAD, first guess at the structure, which DFT may not use (6 atoms): 10 s on 4 vCPUs (Intel Xeon).", "Our DFT code, r²SCAN+rVV10 single point, 2 runs (6 atoms): 7 s (60 k-points, spin-polarised) and 7 s (72 k-points) on 4 vCPUs (Intel Xeon 6975P-C).", "Our DFT code, r²SCAN+rVV10 relaxation, 2 runs (6 atoms): 19 s (108 k-points, 9 steps) and 32 s (240 k-points, 5 steps) on 4 vCPUs.", "Our DFT code, r²SCAN+rVV10 relaxation (6 atoms, 108 k-points, 2 steps): 4 s on 16 vCPUs (AMD EPYC).", "Our DFT code, r²SCAN+rVV10 single point with band energies, 3 runs (6 atoms, 120 k-points): from 5 s (bands at 17 k-points) to 18 s (bands at 225 k-points) on 4 vCPUs, summing to 32 s.", "Our DFT code, r²SCAN+rVV10+SOC single point with band energies, 2 runs (6 atoms, 72 k-points): 15 s (bands at 11 k-points) and 15 s (with a search for the band edges over many further k-points) on 4 vCPUs (Intel Xeon 6975P-C).", "Together these used 10 vCPU-minutes."]}}